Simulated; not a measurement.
{"formula": "GaPO4", "space_group": "P3_121", "property": "point defect", "of": {"defect": "Zn on Ga's site"}, "method": {"name": "r²SCAN supercell at one k-point, searched from several starting structures in PBEsol, corrected for its size, and set against HSE06's band edges", "program": "VASP 6.6.1, with our DFT code for the band edges and the permittivity, and pydefect 0.10.1 for the correction", "known_error": "Twenty-four acceptors' levels were 0.26 eV from measured ones on average, and mostly too deep, and localised holes were up to 0.8 eV too deep; formation energies were 0.5 eV off for Schottky and Frenkel pairs, nearly all in halides, and a like calculation of neutral oxygen vacancies was 0.8 eV off."}, "notes": ["Charges from +3 to −1 were calculated, in a supercell of 72 atoms whose images lie 9.8 Å apart. There, at one mean-value k-point, away from Γ, VASP relaxed 15 defect structures with PBEsol, and then, with r²SCAN, the best at each charge that the defect held. A relaxation stops, often at its first step in the second functional, once it is predicted to gain under 4 meV more in the first or 8 meV in the second, and that gain is counted. One that runs out of steps may have up to 50 meV left. The size correction (after Kumagai and Oba) uses a static permittivity of 5.5 to 5.6 by axis.", "No charge more negative than −1 was calculated, so any level at which this Zn takes electrons into its own s shell is missing. Only the nearest neighbours are listed, so longer bonds may be left out. HSE06 often makes so wide a gap too narrow, by a few tenths of an eV or, in the widest, by over 2 eV, so levels may lie further from one edge or both than is given, and one just inside the true gap may be missed. The edges' error also passes into the formation energies of charged states, and of those with a shallow or localised carrier.", "The remaining notes are on the crystal's structure and ground state.", "The gap in r²SCAN is typically 20 to 30% too narrow, by our tests."], "caution": "Some of these results are doubtful; see the notes after them.", "structure": {"cell": {"a": 4.904, "c": 11.082}, "sites": [["Ga", "3a", 0.4561, 0, "1/3"], ["P", "3b", 0.4559, 0, "5/6"], ["O", "6c", 0.0886, 0.6808, 0.2746], ["O", "6c", 0.1343, 0.7259, 0.7951]], "relaxed_in": "r²SCAN", "starting_structure": "a measured one from the Crystallography Open Database"}, "values": {"host_band_gap_eV": 6.68, "stable_charges": [0, -1], "further_charges_may_be_stable": true, "transition_levels": [{"charges": "0/-1", "above_valence_band_eV": 2.28, "below_conduction_band_eV": 4.41, "kind": "hole localised at the defect"}], "formation_energy_with_fermi_level_at_valence_band_top_eV": {"0": 1.54, "-1": 3.81}, "formation_energy_with_fermi_level_in_mid_gap_eV": 0.47, "growth_for_these_energies": {"favours_the_defect": "most", "chemical_potentials_from_elements_at_0_K_eV": {"Zn": -2.6, "Ga": -3.91}, "in_equilibrium_with": ["O₂ gas at 1000 K and 1 bar", "solid Zn₂P₂O₇ from the Materials Project"]}, "unpaired_electrons": {"0": 1, "-1": 0}, "capture_of_a_carrier": {"charge_before": 0, "captures": "electron", "zero_phonon_line_eV": 4.41, "relaxation_energy_eV": 1.43, "mean_phonon_energy_meV": 85, "huang_rhys_factor": 16.8, "classical_barrier_to_nonradiative_capture_eV": 1.55, "emission_peak_if_radiative_eV": 2.98, "emission_width_at_300_K_eV": 0.85}}, "ground_state": {"method": "r²SCAN", "program": "our DFT code", "energy_above_hull_meV_per_atom": 0, "magnetic_order": "none"}, "notes_on_the_results": {"notes": ["Aligned by the mean electrostatic potential, HSE06's valence-band top lies 0.86 eV below r²SCAN's, and its conduction-band bottom 0.43 eV above r²SCAN's, whose gap is 5.39 eV with the supercell's settings. Unless it is said below, a deep level stays put while those edges move, so its depth changes by that edge's shift.", "At the level (0/−1) the hole is localised on a single O (one with 1 P and 1 Zn neighbours). Its energy is taken from the orbital that it empties, in the distorted cell with that orbital filled, since r²SCAN would spread it out, and moves with the valence-band top from r²SCAN to HSE06. It isn't known whether the defect can turn positive, since no starting structure put a second hole into the first one's distortion.", "At a charge of −1, it has 4 O at 1.93 Å, where Ga had 4 O at 1.82 Å. At a charge of 0 the defect has the localised hole. 76% of its orbital is on one O, with 13% on another O nearby. The first O's bond to P, of 1.50 Å, lengthens by 0.09 Å, and its bond to Zn, of 1.92 Å, lengthens by 0.17 Å.", "At a charge of 0 the defect can capture an electron from the conduction-band bottom, which frees 4.41 eV. The atoms then move, by 2.9 amu^½ Å in mass-weighted distance, and give 1.43 eV to phonons, so the emission peaks at 2.98 eV. Of that relaxation, 0.40 eV is the correction for the cell's size, mostly for the ions' polarisation beyond it. The motion and its forces are only those within the cell. By the forces that set off that motion, the phonons' mean energy is 85 meV, and so the Huang–Rhys factor is 17. That makes the band 0.82 eV wide at half its height in the cold, and 0.85 eV at 300 K. The two states' parabolas cross 1.5 eV up, which is the classical barrier to capture without light. Any error in HSE06's gap passes into these energies. Stiff modes rule the phonons' mean energy, so the Huang–Rhys factor is a lower bound. The electron is taken from its band's edge, though by this method it first traps itself in this crystal, by 0.41 eV, which would lower the zero-phonon line by as much. In our tests in GaN, this method's emission peaks were 0.15 to 0.9 eV too low.", "These further numbers aren't settled. A state at a charge of +1 isn't counted, since this method can't put a further, loosely held hole on the same footing as the trapped first one. If it is counted, then by r²SCAN's own states, at +3, +2, +1, 0 and −1, without the trapped one, (+1/0) lies 0.68 eV above the valence-band top.", "By this method a hole also traps itself in the perfect crystal, by 0.93 eV, so no more than the rest of its depth binds it to the defect.", "O₂ is taken as no richer than at 1000 K and 1 bar, and all else is at 0 K. With the Fermi level less than 2.87 eV below the conduction-band bottom its energy is below zero, so it would form until it had pushed the Fermi level back."]}, "run_times": {"this_property": ["Our DFT code, r²SCAN single point (18 atoms, 50 k-points): 16 s on 4 vCPUs (Intel Xeon).", "Our DFT code, HSE06 single point with band energies (18 atoms, 36 k-points, bands at 1 k-point): 44 s on 16 vCPUs (AMD EPYC).", "Our DFT code, r²SCAN single point with band energies (18 atoms, 108 k-points, bands at 4 k-points): 16 s on 4 vCPUs (AMD EPYC).", "Our DFT code, r²SCAN DFPT Γ-point phonons, permittivity and Born charges with their ground state (18 atoms, 50 k-points, further k-points of its own for the field's response): 2.3 min on 4 vCPUs (Intel Xeon Platinum 8259CL).", "pydefect, finite-size charge corrections, 26 runs: 2 to 3 s each on 4 vCPUs, summing to 58 s.", "Its runs, timed or not, include those on the perfect crystal, and any on an element, but not those behind its hull of competing phases."]}}